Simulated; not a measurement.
{"formula": "C38H8F20Mo2N2O8", "space_group": "P-1", "property": "refractive index and optical absorption", "method": {"name": "r²SCAN+rVV10 by independent particles, moved to HSE06's gap, without excitons, local fields, phonons or spin–orbit coupling", "program": "dft", "known_error": "In our tests on 54 crystals with direct gaps over 1.2 eV, it missed the refractive index measured below the gap by 3% on average, while Abbe numbers were about a quarter too high, and absorption near the edge was often only half the measured."}, "notes": ["Local fields would lower the index and the absorption most for light polarised perpendicular to its chains.", "The onsets share the error of HSE06's gap. We have no test on such crystals, and in our tests on other compounds of early transition metals HSE06 was usually wider than the measured gap, mostly an edge of absorption, by 0.4 to 1.0 eV.", "Coordinates of k are in the reciprocal axes of the conventional cell.", "The remaining notes are on the crystal's structure and ground state.", "The gap in r²SCAN+rVV10 is typically 20 to 30% too narrow, by our tests."], "structure": {"cell": {"a": 8.714, "b": 9.53, "c": 11.055, "alpha": 99.99, "beta": 93.49, "gamma": 101.09}, "sites": [["N", "2i", 0.2465, 0.2514, 0.0164], ["H", "2i", 0.0769, 0.0843, 0.9149], ["H", "2i", 0.242, 0.902, 0.8999], ["H", "2i", 0.3834, 0.7614, 0.8947], ["H", "2i", 0.4322, 0.4048, 0.1133], ["Mo", "2i", 0.0515, 0.4138, 0.0205], ["C", "2i", 0.0531, 0.3301, 0.5649], ["C", "2i", 0.0799, 0.2945, 0.4423], ["C", "2i", 0.1097, 0.4829, 0.7751], ["C", "2i", 0.143, 0.4516, 0.6434], ["C", "2i", 0.1973, 0.1136, 0.9573], ["C", "2i", 0.2017, 0.3815, 0.3973], ["C", "2i", 0.2388, 0.7009, 0.1332], ["C", "2i", 0.2623, 0.5377, 0.596], ["C", "2i", 0.2927, 0.504, 0.4739], ["C", "2i", 0.2918, 0.0116, 0.9485], ["C", "2i", 0.3234, 0.9463, 0.2688], ["C", "2i", 0.3562, 0.8111, 0.2183], ["C", "2i", 0.3953, 0.2921, 0.0671], ["C", "2i", 0.3832, 0.107, 0.6699], ["C", "2i", 0.4198, 0.9745, 0.6212], ["C", "2i", 0.4323, 0.0509, 0.3493], ["C", "2i", 0.447, 0.0522, 0.0029], ["C", "2i", 0.4979, 0.1974, 0.0624], ["C", "2i", 0.5051, 0.7871, 0.2528], ["O", "2i", 0.0429, 0.5886, 0.8097], ["O", "2i", 0.1322, 0.7444, 0.074], ["O", "2i", 0.1427, 0.3991, 0.8444], ["O", "2i", 0.2437, 0.5667, 0.1211], ["F", "2i", -0.0063, 0.1771, 0.3687], ["F", "2i", 0.0616, 0.7552, 0.3911], ["F", "2i", 0.184, 0.9783, 0.2463], ["F", "2i", 0.2355, 0.3446, 0.2827], ["F", "2i", 0.2409, 0.1307, 0.6421], ["F", "2i", 0.3157, 0.8744, 0.5436], ["F", "2i", 0.3547, 0.6521, 0.6707], ["F", "2i", 0.3929, 0.1732, 0.4033], ["F", "2i", 0.4122, 0.5838, 0.4304], ["F", "2i", 0.4529, 0.337, 0.7917]], "relaxed_in": "r²SCAN+rVV10", "starting_structure": "a measured one from the Crystallography Open Database"}, "values": {"refractive_index_at_long_wavelengths": 1.92, "electronic_permittivity": 3.7, "refractive_index_at_589_nm": 2.32, "refractive_index_at_589_nm_by_polarisation": {"at 28° from c": 1.79, "at 38° from b": 2.29, "at 59° from b": 2.78}, "birefringence_at_long_wavelengths": 0.369, "birefringence_at_589_nm": 0.989, "abbe_number": null, "onset_of_direct_absorption_at_1_per_μm_eV": 1.96, "onset_above_band_gap_eV": 0.03, "onset_of_direct_absorption_at_10_per_μm_eV": 2.29, "direct_absorption_at_589_nm_per_μm": 0, "efficiency_of_an_ideal_solar_cell_0.5_μm_thick_by_direct_absorption_percent": 16.4}, "ground_state": {"method": "r²SCAN+rVV10", "program": "dft", "energy_above_hull_meV_per_atom": 365, "magnetic_order": "none"}, "notes_on_the_results": {"notes": ["Every transition is moved up by 0.58 eV, which makes the least direct gap 1.94 eV, as in HSE06. That is also its band gap, to within 0.02 eV.", "The transition across r²SCAN+rVV10's least direct gap, at a point near k = (0.34, −0.18, 0.44), is forbidden or nearly so: its Kane energy 2|p|²/m is under 0.01 eV. The first transition at that point whose mean Kane energy is 1 eV or more lies 2.73 eV higher.", "Some polarisation reaches 1 per μm at 1.94 eV, and each has done so by 2.99 eV. But they don't all reach it at once until 3.18 eV.", "Up to 9 eV, the mean ε₂, smoothed by 0.1 eV, has 8 peaks, of which the lowest in energy and the most prominent are 3.9 at 2.4 eV, 3.6 at 4.7 eV, 4.0 at 5.2 eV and 5.3 at 6.0 eV.", "The mean index doesn't rise from 656 nm to 486, where it is 2.16 and 1.15, so it has no Abbe number.", "Sunlight (AM1.5G) offers 16.3 mA/cm² above the band gap of 1.93 eV, of which a film 500 nm thick on a mirror, with no reflection at its front, absorbs 11.0. With only the radiative loss of a perfect absorber with that gap, a film's efficiency would be 16.4%.", "The remaining notes are on the crystal's structure and ground state.", "Its volume ends 7% smaller than in the measured structure from which it began. The calculation leaves out thermal and zero-point expansion."]}, "run_times": {"this_property": ["HSE06 single point with band energies (78 atoms, 8 k-points, bands at 5 k-points): 59 s on 32 vCPUs (AMD EPYC).", "r²SCAN+rVV10 single point with independent-particle optics (78 atoms, 24 k-points, 406 bands, k·p interpolation between the k-points): 88 s on 16 vCPUs (AMD EPYC).", "r²SCAN+rVV10 single point with independent-particle optics (78 atoms, 24 k-points, 1 k-point for the optics, 105 empty bands): 76 s on 16 vCPUs (AMD EPYC).", "Together these used 75 vCPU-minutes."]}}